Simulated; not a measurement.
{"material": "amorphous La₀.₉Zn₀.₁O₁.₄₅ on Ga₂AsP", "family": "amorphous insulators on silicon, germanium and other cubic channels", "design": {"channel": "Ga2AsP", "host": "La", "guest": "Zn", "share": 0.1, "nitrogen": 0}, "what": "one periodic stack of amorphous La₀.₉Zn₀.₁O₁.₄₅ and Ga₂AsP(001), with two interfaces", "formula": "Ga48La42Zn5As20O80P20", "method": "A stack is periodic, with two abrupt interfaces on Ga₂AsP(001), and has no native oxide, interlayer, hydrogen or fixed charge. Both of the channel's faces end in Ga. The insulator has just enough extra anions to take the electrons of the faces' cut bonds. The channel is an unstrained, ordered cell of eight atoms, and not a random alloy. The insulator was melted and quenched between the faces by the learned potential PET-MAD, with every mass set to 25 u, under restraints that keep the channel whole, its back bonds free of anions, the anions apart and the film unpolarised. Then r²SCAN relaxed it for up to about eight steps at one k-point, with the channel's inner planes held, and lined up the two sides by the potentials at their atoms. The insulator's edges are medians over 6 cells of the glass alone, which PET-MAD quenched and r²SCAN relaxed. They are from PBE0 with 1/ε∞ of exact exchange, in one snapshot of PET-MAD's zero-point and 300 K vibrations. The channel's edges are HSE06's at r²SCAN's lattice, with the valence edge raised as spin–orbit coupling raises r²SCAN's. The code is our DFT code, but for the channel's lattice and spin–orbit shift and the glass's ε∞, which are VASP's.", "check_against_measurements": {"summary": "This method failed its check, against internal photoemission from one group on 12 channels and photoemission from seven groups on silicon. Between channels, a change in the insulator's conduction edge over the channel's valence edge was 0.68 eV off (root mean square), where 0.5 was allowed and predicting no change gives 0.70. A change of insulator was 0.69 eV off for electrons, against 0.64, and 0.87 for holes, against 0.92. Without silica, both were about twice as far off as predicting no change. Against internal photoemission, the conduction edges of insulators other than silica lay 0.5 eV too low on silicon, on average, and 0.5 eV too high on germanium. Barriers for holes were 0.7 eV too high on average, and Al₂O₃'s and HfO₂'s on silicon 0.9 to 2.3 eV too high. Nine of the alloy channels weren't compared, SiGe among them. The channel's gap, which the barrier for electrons subtracts, is unchecked, as are the density, the permittivity and the bonds.", "properties": {}}, "caveats": ["The potential feels no long-range field, and it sets where the ions near the interface end up, and so the interface's dipole. Melting eight pairs again in r²SCAN moved their mean barriers by up to 0.7 eV, and the standard errors leave that out.", "A stack has a gap if r²SCAN gives it over 0.3 eV at its one k-point. The others are averaged in, and the mean is unsound if they are the majority.", "By our own rule, a cell is partly crystallised if its cations' strongest Bragg peak is over half a perfect crystal's. Glassy ones have 0.15 to 0.4 of it, and some lie between.", "The hybrid's gaps of these glasses can miss those of real films by about 2 eV either way. Silica's is 9.9 eV against a measured 8.9 (Afanas'ev and Stesmans, 2000)."], "this_stack": {"electron_barrier_ev": 1.596, "hole_barrier_ev": 1.733, "r2scan_gap_at_one_k_point_ev": 2.022}, "mean_of_all_stacks": {"electron_barrier_ev": 1.378, "hole_barrier_ev": 1.951, "percent_with_a_gap": 100.0}, "partly_crystallised": false, "strongest_bragg_peak_of_the_cations": 0.293, "mean_atom_of_the_channel_faces": {"bonds_to_insulator_anions": 1.938, "bonds_to_insulator_cations": 0.0, "bonds_along_the_face": 0.0, "share_with_under_four_bonds": 0.062}, "largest_force_left_ev_angstrom": 0.11, "quench_ps": 13.8, "structure_from_learned_potential": {"lattice_angstrom": [[11.115, 0.0, 0.0], [0.0, 11.115, 0.0], [0.0, 0.0, 33.848]], "sites_fractional": [["Ga", 0.0274, 0.0018, 0.4044], ["Ga", 0.2229, 0.2346, 0.4162], ["Ga", 0.9796, 0.4777, 0.4108], ["Ga", 0.2841, 0.7683, 0.4138], ["Ga", 0.4865, 0.9878, 0.4139], ["Ga", 0.7881, 0.2652, 0.4088], ["Ga", 0.5283, 0.5146, 0.408], ["Ga", 0.7272, 0.7256, 0.4171], ["P", 0.1237, 0.3735, 0.3715], ["As", 0.3789, 0.1356, 0.3744], ["P", 0.14, 0.8641, 0.3693], ["As", 0.3812, 0.6248, 0.3702], ["P", 0.6389, 0.3735, 0.3697], ["As", 0.8823, 0.1181, 0.3677], ["P", 0.6248, 0.8718, 0.3742], ["As", 0.8762, 0.6311, 0.3726], ["Ga", 0.0073, 0.251, 0.3274], ["Ga", 0.2535, 0.0059, 0.33], ["Ga", 0.0069, 0.7496, 0.3289], ["Ga", 0.2447, 0.4994, 0.3292], ["Ga", 0.5082, 0.2526, 0.3299], ["Ga", 0.7419, 0.9963, 0.3291], ["Ga", 0.5075, 0.7526, 0.3285], ["Ga", 0.7509, 0.5053, 0.3287], ["P", 0.125, 0.125, 0.2873], ["As", 0.375, 0.375, 0.2873], ["P", 0.125, 0.625, 0.2873], ["As", 0.375, 0.875, 0.2873], ["P", 0.625, 0.125, 0.2873], ["As", 0.875, 0.375, 0.2873], ["P", 0.625, 0.625, 0.2873], ["As", 0.875, 0.875, 0.2873], ["Ga", 0.0044, 0.0, 0.2463], ["Ga", 0.2456, 0.25, 0.2463], ["Ga", 0.0044, 0.5, 0.2463], ["Ga", 0.2456, 0.75, 0.2463], ["Ga", 0.5044, 0.0, 0.2463], ["Ga", 0.7456, 0.25, 0.2463], ["Ga", 0.5044, 0.5, 0.2463], ["Ga", 0.7456, 0.75, 0.2463], ["P", 0.125, 0.375, 0.2052], ["As", 0.375, 0.125, 0.2052], ["P", 0.125, 0.875, 0.2052], ["As", 0.375, 0.625, 0.2052], ["P", 0.625, 0.375, 0.2052], ["As", 0.875, 0.125, 0.2052], ["P", 0.625, 0.875, 0.2052], ["As", 0.875, 0.625, 0.2052], ["Ga", 0.0044, 0.25, 0.1642], ["Ga", 0.2456, 0.0, 0.1642], ["Ga", 0.0044, 0.75, 0.1642], ["Ga", 0.2456, 0.5, 0.1642], ["Ga", 0.5044, 0.25, 0.1642], ["Ga", 0.7456, 0.0, 0.1642], ["Ga", 0.5044, 0.75, 0.1642], ["Ga", 0.7456, 0.5, 0.1642], ["P", 0.125, 0.125, 0.1231], ["As", 0.375, 0.375, 0.1231], ["P", 0.125, 0.625, 0.1231], ["As", 0.375, 0.875, 0.1231], ["P", 0.625, 0.125, 0.1231], ["As", 0.875, 0.375, 0.1231], ["P", 0.625, 0.625, 0.1231], ["As", 0.875, 0.875, 0.1231], ["Ga", 0.0032, 0.0028, 0.0817], ["Ga", 0.247, 0.2464, 0.0821], ["Ga", 0.0074, 0.5015, 0.0817], ["Ga", 0.244, 0.7493, 0.081], ["Ga", 0.5111, 0.9937, 0.0826], ["Ga", 0.7473, 0.2472, 0.0833], ["Ga", 0.5, 0.5054, 0.0832], ["Ga", 0.75, 0.7458, 0.0824], ["P", 0.1312, 0.3789, 0.0407], ["As", 0.3768, 0.1112, 0.0414], ["P", 0.1183, 0.8728, 0.0388], ["As", 0.3739, 0.625, 0.038], ["P", 0.6238, 0.3739, 0.0447], ["As", 0.8779, 0.1338, 0.0398], ["P", 0.6331, 0.8719, 0.0412], ["As", 0.8772, 0.6223, 0.0391], ["Ga", 0.0216, 0.2485, 0.9999], ["Ga", 0.2269, 0.0137, 0.9998], ["Ga", 0.9668, 0.7787, 0.9975], ["Ga", 0.2729, 0.4687, 0.997], ["Ga", 0.4717, 0.2776, 0.0116], ["Ga", 0.7607, 0.9945, 0.0015], ["Ga", 0.5331, 0.7291, 0.0011], ["Ga", 0.7329, 0.4997, 0.0032], ["La", 0.9389, 0.8547, 0.9015], ["La", 0.4473, 0.6357, 0.7923], ["O", 0.0779, 0.9342, 0.7], ["O", 0.5357, 0.1235, 0.7197], ["O", 0.7775, 0.7846, 0.7205], ["O", 0.9303, 0.6792, 0.5266], ["O", 0.6918, 0.3649, 0.7523], ["O", 0.2705, 0.2536, 0.5957], ["O", 0.817, 0.0333, 0.6144], ["O", 0.5051, 0.5486, 0.73], ["La", 0.4675, 0.1745, 0.8538], ["La", 0.7788, 0.2269, 0.9243], ["O", 0.9504, 0.791, 0.8286], ["La", 0.2796, 0.9069, 0.8447], ["O", 0.5271, 0.2832, 0.5222], ["O", 0.2682, 0.7243, 0.8863], ["La", 0.2618, 0.76, 0.9494], ["O", 0.0419, 0.4231, 0.7872], ["O", 0.6397, 0.6, 0.4392], ["O", 0.0515, 0.2365, 0.8596], ["O", 0.6863, 0.587, 0.6591], ["La", 0.1052, 0.6311, 0.8095], ["O", 0.6741, 0.0796, 0.9638], ["O", 0.7824, 0.9605, 0.7872], ["O", 0.2372, 0.5631, 0.679], ["O", 0.8102, 0.093, 0.7016], ["O", 0.2209, 0.2871, 0.4675], ["La", 0.8231, 0.4381, 0.6334], ["O", 0.4852, 0.1093, 0.6087], ["O", 0.8619, 0.8889, 0.974], ["O", 0.2399, 0.7002, 0.4607], ["La", 0.1401, 0.7504, 0.6698], ["O", 0.0551, 0.6709, 0.7393], ["O", 0.9722, 0.7557, 0.6321], ["O", 0.44, 0.3525, 0.663], ["O", 0.0313, 0.0633, 0.7738], ["O", 0.4294, 0.5394, 0.593], ["La", 0.6318, 0.9438, 0.7382], ["O", 0.6935, 0.5961, 0.7974], ["O", 0.2139, 0.5317, 0.9509], ["Zn", 0.9607, 0.3818, 0.8414], ["La", 0.2839, 0.0184, 0.5996], ["O", 0.869, 0.3832, 0.4373], ["O", 0.2985, 0.1004, 0.8126], ["O", 0.4863, 0.3193, 0.8062], ["O", 0.129, 0.1062, 0.4292], ["La", 0.714, 0.6733, 0.5209], ["O", 0.1907, 0.5326, 0.5305], ["O", 0.6281, 0.2795, 0.8857], ["La", 0.439, 0.5643, 0.6613], ["O", 0.7826, 0.4303, 0.9571], ["O", 0.6069, 0.9119, 0.6567], ["O", 0.2809, 0.7981, 0.6152], ["La", 0.0388, 0.7573, 0.4737], ["O", 0.6891, 0.2971, 0.615], ["Zn", 0.3154, 0.2432, 0.6531], ["Zn", 0.4295, 0.8847, 0.4919], ["O", 0.7777, 0.7866, 0.4653], ["La", 0.8269, 0.1745, 0.5652], ["La", 0.2013, 0.0977, 0.7348], ["La", 0.6494, 0.3798, 0.4782], ["O", 0.8086, 0.0231, 0.8912], ["O", 0.3728, 0.887, 0.4372], ["La", 0.9626, 0.8681, 0.5697], ["O", 0.5202, 0.5555, 0.8644], ["O", 0.1234, 0.8728, 0.5247], ["O", 0.4693, 0.9722, 0.875], ["La", 0.7666, 0.0023, 0.4731], ["Zn", 0.5086, 0.1179, 0.5102], ["O", 0.0903, 0.9844, 0.8791], ["La", 0.7306, 0.7826, 0.8227], ["La", 0.0, 0.4986, 0.9284], ["O", 0.3073, 0.2835, 0.881], ["O", 0.0183, 0.2586, 0.5343], ["Zn", 0.1043, 0.253, 0.5842], ["O", 0.885, 0.4346, 0.6978], ["O", 0.7328, 0.7609, 0.8941], ["La", 0.9549, 0.8671, 0.7508], ["La", 0.1024, 0.0843, 0.4989], ["O", 0.7708, 0.4659, 0.5293], ["O", 0.2645, 0.3041, 0.7449], ["La", 0.8676, 0.2454, 0.7441], ["La", 0.3148, 0.6792, 0.5585], ["La", 0.1592, 0.1587, 0.9135], ["O", 0.8376, 0.2603, 0.8152], ["O", 0.7386, 0.7927, 0.5761], ["La", 0.2689, 0.4864, 0.4684], ["O", 0.5479, 0.0116, 0.4643], ["O", 0.5529, 0.8185, 0.7865], ["La", 0.32, 0.5042, 0.8856], ["O", 0.3861, 0.3626, 0.977], ["O", 0.9098, 0.0274, 0.5249], ["La", 0.1042, 0.4432, 0.7182], ["O", 0.7236, 0.1999, 0.4544], ["O", 0.4975, 0.7687, 0.5297], ["O", 0.6662, 0.0554, 0.5352], ["O", 0.239, 0.1007, 0.6658], ["La", 0.6692, 0.5644, 0.9105], ["O", 0.0809, 0.049, 0.5934], ["O", 0.0976, 0.4997, 0.871], ["O", 0.974, 0.951, 0.453], ["La", 0.6381, 0.1232, 0.6568], ["La", 0.5734, 0.9297, 0.5767], ["La", 0.7653, 0.7866, 0.649], ["La", 0.6781, 0.3976, 0.8241], ["La", 0.2143, 0.3071, 0.8136], ["O", 0.6324, 0.6128, 0.9801], ["La", 0.9855, 0.4621, 0.5158], ["O", 0.0506, 0.5383, 0.456], ["O", 0.0285, 0.7196, 0.9499], ["O", 0.9942, 0.2895, 0.9471], ["La", 0.93, 0.0772, 0.8326], ["La", 0.9907, 0.0973, 0.6568], ["O", 0.2575, 0.9663, 0.9491], ["La", 0.6081, 0.922, 0.9197], ["O", 0.2701, 0.7641, 0.7977], ["O", 0.0508, 0.2325, 0.7087], ["O", 0.8384, 0.4623, 0.8774], ["O", 0.4777, 0.7896, 0.9541], ["La", 0.4752, 0.3252, 0.5855], ["O", 0.2872, 0.5114, 0.8168], ["O", 0.4643, 0.4373, 0.4511], ["O", 0.9619, 0.2875, 0.6167], ["La", 0.7279, 0.563, 0.7293], ["O", 0.3892, 0.0055, 0.5345], ["O", 0.1336, 0.139, 0.9846], ["La", 0.4825, 0.3182, 0.7374]]}, "structure_after_r2scan": {"lattice_angstrom": [[11.115, 0.0, 0.0], [0.0, 11.115, 0.0], [0.0, 0.0, 33.848]], "sites_fractional": [["Ga", 0.0231, 0.003, 0.4041], ["Ga", 0.2181, 0.2303, 0.416], ["Ga", 0.971, 0.4736, 0.4112], ["Ga", 0.2717, 0.7669, 0.4108], ["Ga", 0.4792, 0.9839, 0.4128], ["Ga", 0.775, 0.2627, 0.4059], ["Ga", 0.5194, 0.5154, 0.4065], ["Ga", 0.7222, 0.7248, 0.4157], ["P", 0.1196, 0.372, 0.3715], ["As", 0.3744, 0.1336, 0.3735], ["P", 0.1327, 0.866, 0.3672], ["As", 0.3757, 0.6256, 0.3682], ["P", 0.63, 0.374, 0.3678], ["As", 0.8803, 0.1197, 0.3666], ["P", 0.622, 0.8723, 0.3731], ["As", 0.8732, 0.6296, 0.3719], ["Ga", 0.0068, 0.2506, 0.3274], ["Ga", 0.2507, 0.0046, 0.3296], ["Ga", 0.0036, 0.7469, 0.3284], ["Ga", 0.2415, 0.4965, 0.3293], ["Ga", 0.5045, 0.2494, 0.3293], ["Ga", 0.7411, 0.9956, 0.3291], ["Ga", 0.5064, 0.7517, 0.3283], ["Ga", 0.748, 0.5033, 0.3286], ["P", 0.125, 0.125, 0.2873], ["As", 0.375, 0.375, 0.2873], ["P", 0.125, 0.625, 0.2873], ["As", 0.375, 0.875, 0.2873], ["P", 0.625, 0.125, 0.2873], ["As", 0.875, 0.375, 0.2873], ["P", 0.625, 0.625, 0.2873], ["As", 0.875, 0.875, 0.2873], ["Ga", 0.0044, 0.0, 0.2463], ["Ga", 0.2456, 0.25, 0.2463], ["Ga", 0.0044, 0.5, 0.2463], ["Ga", 0.2456, 0.75, 0.2463], ["Ga", 0.5044, 0.0, 0.2463], ["Ga", 0.7456, 0.25, 0.2463], ["Ga", 0.5044, 0.5, 0.2463], ["Ga", 0.7456, 0.75, 0.2463], ["P", 0.125, 0.375, 0.2052], ["As", 0.375, 0.125, 0.2052], ["P", 0.125, 0.875, 0.2052], ["As", 0.375, 0.625, 0.2052], ["P", 0.625, 0.375, 0.2052], ["As", 0.875, 0.125, 0.2052], ["P", 0.625, 0.875, 0.2052], ["As", 0.875, 0.625, 0.2052], ["Ga", 0.0044, 0.25, 0.1642], ["Ga", 0.2456, 0.0, 0.1642], ["Ga", 0.0044, 0.75, 0.1642], ["Ga", 0.2456, 0.5, 0.1642], ["Ga", 0.5044, 0.25, 0.1642], ["Ga", 0.7456, 0.0, 0.1642], ["Ga", 0.5044, 0.75, 0.1642], ["Ga", 0.7456, 0.5, 0.1642], ["P", 0.125, 0.125, 0.1231], ["As", 0.375, 0.375, 0.1231], ["P", 0.125, 0.625, 0.1231], ["As", 0.375, 0.875, 0.1231], ["P", 0.625, 0.125, 0.1231], ["As", 0.875, 0.375, 0.1231], ["P", 0.625, 0.625, 0.1231], ["As", 0.875, 0.875, 0.1231], ["Ga", 0.0032, 0.0034, 0.0813], ["Ga", 0.245, 0.2483, 0.0817], ["Ga", 0.0067, 0.5028, 0.0815], ["Ga", 0.2421, 0.7505, 0.0807], ["Ga", 0.508, 0.9968, 0.0822], ["Ga", 0.7462, 0.2481, 0.0834], ["Ga", 0.4995, 0.5057, 0.0829], ["Ga", 0.747, 0.7482, 0.0822], ["P", 0.1294, 0.3798, 0.0403], ["As", 0.3743, 0.1156, 0.0405], ["P", 0.1176, 0.875, 0.0383], ["As", 0.3716, 0.625, 0.0385], ["P", 0.6244, 0.3755, 0.0446], ["As", 0.8763, 0.1344, 0.0402], ["P", 0.6287, 0.8737, 0.0411], ["As", 0.8756, 0.6253, 0.0395], ["Ga", 0.0174, 0.2496, 0.9997], ["Ga", 0.2252, 0.0181, 0.9984], ["Ga", 0.9617, 0.7824, 0.9972], ["Ga", 0.2714, 0.4711, 0.9962], ["Ga", 0.4731, 0.2805, 0.0101], ["Ga", 0.756, 0.9985, 0.0016], ["Ga", 0.5269, 0.7305, 0.0007], ["Ga", 0.7313, 0.5046, 0.003], ["La", 0.9265, 0.8554, 0.9014], ["La", 0.432, 0.638, 0.7923], ["O", 0.0584, 0.9367, 0.7001], ["O", 0.5157, 0.1239, 0.7195], ["O", 0.7564, 0.7894, 0.7208], ["O", 0.9144, 0.6808, 0.5273], ["O", 0.6739, 0.3661, 0.7517], ["O", 0.2539, 0.2573, 0.5958], ["O", 0.8005, 0.0339, 0.6131], ["O", 0.4871, 0.5483, 0.7299], ["La", 0.4539, 0.1832, 0.8573], ["La", 0.7702, 0.2312, 0.9243], ["O", 0.9322, 0.7946, 0.8276], ["La", 0.2744, 0.9106, 0.8441], ["O", 0.5124, 0.2831, 0.5209], ["O", 0.2528, 0.7277, 0.8858], ["La", 0.2512, 0.7636, 0.9487], ["O", 0.0249, 0.4275, 0.7872], ["O", 0.6334, 0.5992, 0.4358], ["O", 0.033, 0.2411, 0.8601], ["O", 0.6659, 0.5913, 0.6586], ["La", 0.0897, 0.637, 0.8101], ["O", 0.6673, 0.0856, 0.9651], ["O", 0.7635, 0.9659, 0.7877], ["O", 0.2167, 0.5673, 0.6785], ["O", 0.7916, 0.0934, 0.7005], ["O", 0.2136, 0.2879, 0.466], ["La", 0.8028, 0.44, 0.6331], ["O", 0.4673, 0.1115, 0.6069], ["O", 0.8572, 0.8931, 0.9744], ["O", 0.22, 0.6982, 0.456], ["La", 0.1233, 0.7545, 0.6703], ["O", 0.0355, 0.6735, 0.7394], ["O", 0.9555, 0.7653, 0.6322], ["O", 0.426, 0.3495, 0.6631], ["O", 0.0131, 0.0675, 0.7735], ["O", 0.4161, 0.5398, 0.5929], ["La", 0.6137, 0.9482, 0.7403], ["O", 0.6765, 0.6014, 0.7963], ["O", 0.2073, 0.5347, 0.9511], ["Zn", 0.9441, 0.3869, 0.8411], ["La", 0.2683, 0.0209, 0.5988], ["O", 0.8557, 0.379, 0.4339], ["O", 0.2851, 0.1065, 0.8157], ["O", 0.473, 0.3206, 0.8075], ["O", 0.1355, 0.0948, 0.429], ["La", 0.7001, 0.6734, 0.5206], ["O", 0.1778, 0.5397, 0.5298], ["O", 0.6176, 0.2908, 0.8871], ["La", 0.4221, 0.5602, 0.6622], ["O", 0.7801, 0.4367, 0.9566], ["O", 0.588, 0.915, 0.6524], ["O", 0.2605, 0.8033, 0.614], ["La", 0.0213, 0.7572, 0.4732], ["O", 0.6697, 0.298, 0.6135], ["Zn", 0.2978, 0.2444, 0.6531], ["Zn", 0.4146, 0.885, 0.4905], ["O", 0.7699, 0.7853, 0.4639], ["La", 0.8099, 0.1774, 0.5652], ["La", 0.1805, 0.1027, 0.7339], ["La", 0.6359, 0.3746, 0.477], ["O", 0.7981, 0.026, 0.8922], ["O", 0.369, 0.8777, 0.4339], ["La", 0.9447, 0.8688, 0.5696], ["O", 0.5075, 0.5631, 0.864], ["O", 0.1045, 0.8755, 0.5228], ["O", 0.4669, 0.9776, 0.8743], ["La", 0.7516, 0.0019, 0.4728], ["Zn", 0.4895, 0.1171, 0.5101], ["O", 0.0773, 0.9849, 0.8783], ["La", 0.7112, 0.7856, 0.8238], ["La", 0.9904, 0.5004, 0.9283], ["O", 0.2898, 0.2899, 0.8823], ["O", 0.0034, 0.2605, 0.5327], ["Zn", 0.0864, 0.2482, 0.5841], ["O", 0.8676, 0.4397, 0.697], ["O", 0.7205, 0.7642, 0.895], ["La", 0.9356, 0.8695, 0.7515], ["La", 0.0869, 0.0817, 0.5], ["O", 0.7554, 0.4662, 0.5269], ["O", 0.2448, 0.3072, 0.7451], ["La", 0.8487, 0.2444, 0.7442], ["La", 0.3031, 0.6809, 0.5596], ["La", 0.1443, 0.1593, 0.9122], ["O", 0.8217, 0.2629, 0.8151], ["O", 0.7238, 0.7935, 0.5754], ["La", 0.2552, 0.4868, 0.4684], ["O", 0.5321, 0.0108, 0.4636], ["O", 0.5318, 0.8243, 0.7879], ["La", 0.3079, 0.5098, 0.8849], ["O", 0.3898, 0.3707, 0.9765], ["O", 0.8921, 0.0278, 0.5238], ["La", 0.0845, 0.4486, 0.719], ["O", 0.7072, 0.1957, 0.4501], ["O", 0.4835, 0.7689, 0.5284], ["O", 0.6485, 0.0574, 0.534], ["O", 0.2204, 0.1012, 0.6649], ["La", 0.6562, 0.5657, 0.9107], ["O", 0.0654, 0.0583, 0.59], ["O", 0.083, 0.5043, 0.8705], ["O", 0.96, 0.9533, 0.451], ["La", 0.6167, 0.1257, 0.6569], ["La", 0.5596, 0.9305, 0.5764], ["La", 0.7474, 0.79, 0.6495], ["La", 0.6645, 0.4023, 0.8235], ["La", 0.1975, 0.3104, 0.8142], ["O", 0.6283, 0.6154, 0.9806], ["La", 0.9736, 0.4656, 0.5191], ["O", 0.0347, 0.5328, 0.4572], ["O", 0.0192, 0.7211, 0.9497], ["O", 0.9844, 0.2896, 0.9473], ["La", 0.9145, 0.0797, 0.8329], ["La", 0.9716, 0.097, 0.6564], ["O", 0.2557, 0.9709, 0.9478], ["La", 0.5975, 0.9259, 0.9212], ["O", 0.2532, 0.7694, 0.797], ["O", 0.0297, 0.2339, 0.7073], ["O", 0.8241, 0.4716, 0.8763], ["O", 0.469, 0.7867, 0.9537], ["La", 0.4581, 0.3255, 0.5848], ["O", 0.2731, 0.5149, 0.8164], ["O", 0.453, 0.4422, 0.4495], ["O", 0.9415, 0.2909, 0.6146], ["La", 0.712, 0.5659, 0.7286], ["O", 0.3674, 0.0055, 0.5323], ["O", 0.1286, 0.1408, 0.9839], ["La", 0.4644, 0.3188, 0.7386]]}, "definitions": "The barrier for holes is the channel's valence edge less the insulator's, and that for electrons is the insulator's conduction edge less the channel's. By our own rule, the glass's valence edge passes over one filled level for every 20 anions, which in oxides usually puts it 0.2 to 0.7 eV under the highest, and with nitrogen can put it further. Its conduction edge passes over up to as many empty levels that are spread over fewer than ten atoms.", "run_times": ["r²SCAN and HSE06 on the channel's crystal in our DFT code (8 atoms): 49 s on 16 vCPUs (AMD EPYC).", "melt, quench and vibrations of the glass with PET-MAD, 6 runs (93 atoms): 1,707 to 2,538 s each on 4 vCPUs (AMD EPYC).", "r²SCAN relaxation of the glass in our DFT code, 6 runs (93 atoms): 210 to 1,555 s each on 16 vCPUs (AMD EPYC, Intel Xeon).", "levels of the glass in our DFT code, once with HSE06 and twice with dielectric-dependent PBE0, 6 runs (93 atoms): 296 to 939 s each on 16 vCPUs (AMD EPYC, Intel Xeon).", "melt and quench of the insulator on the channel with PET-MAD, 10 runs (215 atoms): 622 to 1,944 s each on 16 vCPUs (AMD EPYC, Intel Xeon).", "r²SCAN relaxation of the stack in our DFT code, 10 runs (215 atoms): 263 to 791 s each on 16 vCPUs (AMD EPYC, Intel Xeon)."]}